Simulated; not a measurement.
{"formula": "LaCoSb2", "space_group": "I4/mmm", "property": "magnetic ground state among collinear orders", "method": {"name": "r²SCAN", "program": "dft", "known_error": "On metals of V to Ni other than oxides and halides in our tests, it told rightly whether a magnet has a net moment or is an antiferromagnet in 82 of 96, made strong magnets' net moments 14% too large on average, and gave moments to 13 of 22 that have no magnetic order. Its competing phases and elements may have used any of our builds. Put on one zero, their energies agreed within 0.13 meV per atom in nine of ten, but about one magnetic run in fifty ended in another state."}, "notes": ["The moments are spins alone, and a site's is that within a sphere whose radius is about 0.4 of its atom's shortest bond.", "A label such as Sb2 counts that element's sites, in the structure's order.", "The values with spin–orbit coupling rest on a further run, with no atom moved and the spins started along c. All the others leave it out.", "r²SCAN puts the magnetic metals Cr, Fe and Co too low in energy beside many of their compounds, so one that has been made can seem unstable, most of all where that element is among its competing phases.", "Plain r²SCAN's moments in the antiferromagnetic metals that we tested were about right where the measured ones are large, but 1 to 2 μB too high where those are about 2 μB or less. Plain r²SCAN also gives moments, small or large, to many metals that have no magnetic order."], "caution": "Some of these results are doubtful; see the notes after them.", "values": {"magnetic_order": "antiferromagnetic", "kind_of_order_is_decided_in_this_method": true, "net_moment_μB_per_formula_unit": 0.0, "site_moments_μB": {"La": [0.04, -0.04, 0.0], "Co": [1.46, -1.46], "Sb2": [0.03, -0.03, 0.0]}, "with_spin_orbit": {"sizes_of_spin_moments_μB": {"Co": 1.45}}, "without_it_on_the_same_k_points": {"sizes_of_spin_moments_μB": {"Co": 1.46}}, "list_of_orders": [{"order": "the ground state's order (spins opposed in 1/4 of the Co–Co pairs at 3.14 Å and none at 10.04 Å)", "energy_meV_per_magnetic_atom": -10.7}, {"order": "parallel spins", "energy_meV_per_magnetic_atom": 0}, {"order": "spins opposed in none of the Co–Co pairs at 3.14 Å and all at 10.04 Å", "energy_meV_per_magnetic_atom": 0.3}, {"order": "spins opposed in half of the Co–Co pairs at 3.14 Å and none at 10.04 Å", "energy_meV_per_magnetic_atom": 35}, {"order": "spins opposed in all of the Co–Co pairs at 3.14 Å and none at 10.04 Å", "energy_meV_per_magnetic_atom": 140}]}, "structure": {"cell": {"a": 4.437, "c": 20.13}, "sites": [["La", "4e", 0, 0, 0.1294], ["Co", "4d", 0, 0.5, 0.25], ["Sb", "4c", 0, 0.5, 0], ["Sb", "4e", 0, 0, 0.3135]], "relaxed_in": "r²SCAN", "starting_structure": "a calculated one from the Alexandria database"}, "ground_state": {"method": "r²SCAN", "program": "dft", "energy_above_hull_meV_per_atom": 95}, "notes_on_the_results": {"notes": ["By their coarse meshes of k-points, the list's energies can be several meV off.", "Another structure of this formula, one from the Materials Project in space group P4/nmm, lies 5 meV per atom below the crystal.", "Spins are opposed in 1/4 of the Co–Co pairs at 3.14 Å and in half at 4.44 Å. The spins form (110) layers 3.1 Å apart, two up and two down.", "This is the lowest state found from nine collinear starts. The list's distances and energies, per Co, are from rougher runs with fewer k-points, on the structure relaxed from parallel spins. With the two compared states relaxed and with the full k-points, this state lies 18.1 meV per Co below parallel spins. The list leaves out further states, from +36 up.", "In its magnetic order, a distortion strains the crystal by up to 0.3% and shifts atoms by up to 0.04 Å, which is averaged out in the structure that is given."]}}